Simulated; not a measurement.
{"formula": "PdAu14Ga", "space_group": "Amm2", "property": "electric field gradients and quadrupole couplings", "method": {"name": "r²SCAN", "program": "our DFT code", "known_error": "These runs use's own PAW data, which differ from the ground state's."}, "notes": ["The gradients are for atoms at rest. Vzz is the tensor's principal value of largest size. A coupling is the size of eQVzz/h, for the isotope's tabulated quadrupole moment Q (Stone, IAEA, INDC(NDS)-0833, 2021). A site's number counts its element's sites in the structure's order.", "Spin–orbit coupling is left out, which can move the gradients at and beside Au. In our tests it moved some heavy elements' by next to nothing, and Bi's in Bi₂Se₃ by over half."], "caution": "Some of these results are doubtful; see the notes after them.", "structure": {"cell": {"a": 9.617, "b": 5.734, "c": 10.012}, "sites": [["Pd", "2a", 0, 0, 0], ["Au", "2b", 0.5, 0, 0.1625], ["Au", "2b", 0.5, 0, 0.6622], ["Au", "4c", 0.2479, 0, 0.3307], ["Au", "4c", 0.2498, 0, 0.8312], ["Au", "4d", 0, 0.2492, 0.252], ["Au", "4e", 0.5, 0.2491, 0.4138], ["Au", "8f", 0.2433, 0.2488, 0.5793], ["Ga", "2a", 0, 0, 0.5014]], "relaxed_in": "r²SCAN", "starting_structure": "a calculated one from the Alexandria database"}, "values": {"sites": {"Pd": {"Vzz_1e21_V_per_m2": 5.02, "asymmetry": 0.41, "isotope": "105Pd", "quadrupole_coupling_size_MHz": 80.1, "highest_NQR_line_MHz": 23.3}, "Au1": {"Vzz_1e21_V_per_m2": 4.1, "asymmetry": 0.09, "Vzz_axis": "along a", "isotope": "197Au", "quadrupole_coupling_size_MHz": 54.3, "highest_NQR_line_MHz": 27.2}, "Au2": {"Vzz_1e21_V_per_m2": 3.19, "asymmetry": 0.27, "Vzz_axis": "along a", "isotope": "197Au", "quadrupole_coupling_size_MHz": 42.1, "highest_NQR_line_MHz": 21.3}, "Au3": {"Vzz_1e21_V_per_m2": 6.34, "asymmetry": 0.05, "Vzz_axis": "along its bonds to Au and Ga", "isotope": "197Au", "quadrupole_coupling_size_MHz": 83.8, "highest_NQR_line_MHz": 41.9}, "Au4": {"Vzz_1e21_V_per_m2": 1.19, "asymmetry": 0.04, "Vzz_axis": "at 90° to its shortest bond (to Au)", "isotope": "197Au", "quadrupole_coupling_size_MHz": 15.8, "highest_NQR_line_MHz": 7.9}, "Au5": {"Vzz_1e21_V_per_m2": 11.2, "asymmetry": 0.32, "Vzz_axis": "towards a neighbouring Ga", "isotope": "197Au", "quadrupole_coupling_size_MHz": 149, "highest_NQR_line_MHz": 75.6}, "Au6": {"Vzz_1e21_V_per_m2": 2.52, "asymmetry": 0.45, "Vzz_axis": "along a", "isotope": "197Au", "quadrupole_coupling_size_MHz": 33.4, "highest_NQR_line_MHz": 17.2}, "Au7": {"Vzz_1e21_V_per_m2": 6.41, "asymmetry": 0.42, "Vzz_axis": "along its bonds to Au and Ga", "isotope": "197Au", "quadrupole_coupling_size_MHz": 84.8, "highest_NQR_line_MHz": 43.7}, "Ga": {"Vzz_1e21_V_per_m2": -2.1, "asymmetry": 0.73, "isotope": "69Ga", "quadrupole_coupling_size_MHz": 8.7, "highest_NQR_line_MHz": 4.72}}}, "ground_state": {"method": "r²SCAN", "program": "our DFT code", "energy_above_hull_meV_per_atom": 35, "magnetic_order": "none"}, "notes_on_the_results": {"notes": ["At Au1, a coarser mesh of k-points changes the gradient by 10%.", "At Au2, a coarser mesh of k-points changes the gradient by 21%.", "At Au4, a coarser mesh of k-points changes the gradient by 22%.", "At Au6, a coarser mesh of k-points changes the gradient by 23%.", "By Löwdin's projections in our DFT code, Au3's d orbitals hold 9.75 electrons, and dxy + dx²−y² − (dxz + dyz)/2 − dz² is +0.01, with z along the axis of Vzz; Au5's d orbitals hold 9.73 electrons, and dxy + dx²−y² − (dxz + dyz)/2 − dz² is +0.04, with z along the axis of Vzz; Au7's d orbitals hold 9.75 electrons, and dxy + dx²−y² − (dxz + dyz)/2 − dz² is +0.02, with z along the axis of Vzz. These counts move charge from anions to cations, so they compare only between sites with like neighbours, and to about 0.03 electron. A positive imbalance makes Vzz more positive, but uneven p orbitals, which aren't counted, often outweigh it.", "The gradient at Pd is what is left of large parts that cancel. In our repeats of gradients over 0.3 × 10²¹ V/m² that passed our other checks, our DFT code's and VASP's sizes differed by over a quarter at 3 of 36 sites of Pd.", "The gradient at Au1, Au2, Au3, Au4, Au5, Au6 and Au7 is less sure than the known error says. Those of linear gold(I) were 11 to 38% too small, and those of square-planar gold(III) up to 1.9 mm/s off, most of all where the measured one is near zero.", "At Pd and Ga, a coarser mesh of k-points may change the gradient by up to a quarter, or by 0.04 × 10²¹ V/m² where it is small."]}, "run_times": {"this_property": ["Our DFT code, r²SCAN single point with electric field gradients (16 atoms, 847 k-points): 84 s on 16 vCPUs (Intel Xeon).", "Our DFT code, r²SCAN single point with electric field gradients on a coarser k-mesh as a check (16 atoms, 375 k-points): 92 s on 4 vCPUs (Intel Xeon).", "Our DFT code, r²SCAN single point (16 atoms, 864 k-points): 2.2 min on 16 vCPUs (Intel Xeon).", "Together these used 65 vCPU-minutes."]}}